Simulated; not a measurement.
{"formula": "TiNiIn", "space_group": "P-62m", "property": "a calculation that gave no result", "of": {"calculation": "magnetocrystalline anisotropy", "settings": {"functional": "r2SCAN", "self-consistent": false}}, "method": {"name": "magnetocrystalline anisotropy, for the crystal as relaxed in r²SCAN", "program": "dft"}, "notes": ["The remaining notes are on the crystal's structure and ground state.", "r²SCAN can give a metal moments that are too large, or that the real one lacks, and can choose the wrong order."], "caution": "The crystal's structure or ground state is in some doubt; see the notes after the results.", "structure": {"cell": {"a": 7.275, "c": 3.096}, "sites": [["Ti", "3f", 0.3889, 0, 0], ["Ni", "1a", 0, 0, 0], ["Ni", "2d", "1/3", "2/3", 0.5], ["In", "3g", 0.7205, 0, 0.5]], "relaxed_in": "r²SCAN", "starting_structure": "a calculated one from the Alexandria database"}, "ground_state": {"method": "r²SCAN", "program": "dft", "energy_above_hull_meV_per_atom": 75, "magnetic_order": "ferromagnetic", "kind_of_order_is_decided_in_this_method": false}, "notes_on_the_results": {"notes": ["The anisotropy is not settled, since the spins' response to spin–orbit coupling could not be solved.", "The remaining notes are on the crystal's structure and ground state.", "The magnetic order is undecided, since the lowest states are too close to rank with confidence."]}, "run_times": {"this_calculation": ["r²SCAN single point with force-theorem magnetic anisotropy, stopped by an error (9 atoms, 300 k-points, spin-polarised): 41 s on 16 vCPUs (Intel Xeon)."]}}